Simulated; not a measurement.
{"formula": "C4H8CuN2O4", "space_group": "P2_1/c", "property": "band gap", "method": {"name": "HSE06, without phonons or spin–orbit coupling", "program": "dft", "known_error": "In our tests on nine magnetic oxides of copper, HSE06's gap was always wider than the measured one, by 1.4 eV on average."}, "notes": ["The least direct gap is taken within one spin.", "Excitations within a partly filled d shell can absorb light far below this gap.", "Coordinates of k are in the reciprocal axes of the conventional cell.", "The remaining notes are on the crystal's structure and ground state.", "r²SCAN binds monovalent Cu in oxides too weakly against divalent Cu and the metal, by about 0.1 eV for each Cu atom in our test against measurement. So it makes Cu₂O unstable against CuO and Cu, though the real one is stable.", "r²SCAN+rVV10 can choose the wrong magnetic order, or give one to a crystal that really has none."], "caution": "The crystal's structure or ground state is in some doubt; see the notes after the results.", "values": {"band_gap_eV": 4.04, "gap_type": "between opposite spins", "valence_top_at": "Γ", "conduction_bottom_at": "zone-boundary point k = (0, 0.5, 0)", "least_direct_gap_eV": 4.14, "least_direct_gap_at": "Γ", "sizes_of_the_largest_moments_within_atomic_spheres_μB": {"Cu": 0.73}}, "structure": {"cell": {"a": 9.307, "b": 5.038, "c": 13.984, "beta": 112.25}, "sites": [["N", "4e", 0.2265, 0.2207, 0.3425], ["N", "4e", 0.2407, 0.7154, 0.1261], ["H", "4e", 0.1175, 0.2404, 0.9521], ["H", "4e", 0.1426, 0.0826, 0.3078], ["H", "4e", 0.1384, 0.7212, 0.0633], ["H", "4e", 0.2893, 0.0545, 0.9776], ["H", "4e", 0.2622, 0.5966, 0.6553], ["H", "4e", 0.326, 0.1139, 0.3774], ["H", "4e", 0.3287, 0.6205, 0.0099], ["H", "4e", 0.4596, 0.7167, 0.6188], ["Cu", "4e", 0.2311, 0.0353, 0.7325], ["C", "4e", 0.0909, 0.6198, 0.3644], ["C", "4e", 0.1831, 0.1246, 0.9164], ["C", "4e", 0.3676, 0.6343, 0.0938], ["C", "4e", 0.4358, 0.133, 0.6383], ["O", "4e", 0.0143, 0.7442, 0.4057], ["O", "4e", 0.1013, 0.6908, 0.2791], ["O", "4e", 0.3728, 0.2536, 0.6936], ["O", "4e", 0.4553, 0.7246, 0.8817]], "relaxed_in": "r²SCAN+rVV10", "starting_structure": "a measured one from the Crystallography Open Database"}, "ground_state": {"method": "r²SCAN+rVV10", "program": "dft", "energy_above_hull_meV_per_atom": 133, "band_gap_eV": 1.73, "magnetic_order": "ferrimagnetic", "kind_of_order_is_decided_in_this_method": false}, "notes_on_the_results": {"notes": ["The valence top is in the majority spin, and the conduction bottom in the other.", "The remaining notes are on the crystal's structure and ground state.", "Its volume ends 5% smaller than in the measured structure from which it began. The calculation leaves out thermal and zero-point expansion.", "The magnetic order is undecided, since the lowest states are too close to rank with confidence.", "The gap depends on the order: in r²SCAN+rVV10 and on the same k-points, another state, with opposed spins and no net moment, has a gap that is 0.08 eV wider."]}, "run_times": {"this_property": ["HSE06 single point with band energies (76 atoms, 12 k-points, bands at 6 k-points, spin-polarised): 4.1 min on 32 vCPUs (Intel Xeon)."]}}